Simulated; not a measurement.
{"formula": "NiRhIr", "space_group": "Imm2", "property": "orbital make-up of the electronic states", "method": {"name": "r²SCAN, with Löwdin's projections of the states", "program": "our DFT code", "known_error": "In our tests on 61 crystals, our DFT code and VASP agreed within 0.05 eV on a centre and 1 point on a share nine times in ten, but another choice of orbitals often changes a share by 10 to 60% of itself, and typically moves a centre by 0.1 eV, or by 0.3 for an early metal's d and 0.7 for a metal's p."}, "notes": ["Our DFT code projects the states on free atoms' orbitals, made orthogonal by Löwdin's method, and our own script averages over energy, so counts and shares are approximate.", "A shell's centre is the mean energy of the middle 80% of its filled states, over all its element's atoms, and its marks are the means around their 10% and 90% points. Its count includes its share of the bonds, so a formally empty shell has one too.", "Energies are from the Fermi level, and states are counted down to −12 eV. A shell may have gaps between its marks, so its centre is a mean and needn't be a level. Weight in a distant band can pull a mark far out, and the centre too.", "Densities of states are of both spins, and are converged to about 5%, except beside narrow peaks and in dips. Those at the Fermi level are averaged over about 0.1 eV, so beside a steep edge they take in its tail.", "The rest of the states lies in shells that aren't named, such as most elements' outer s, or in no orbital, as between the atoms. Most metals' empty p shells aren't projected on, so their neighbours' counts and shares take in part of that weight.", "These states are calculated without spin–orbit coupling, which would split Ir 5d."], "values": {"filled_shells": {"Ni 3d": {"electrons_per_atom": 8.8, "centre_eV": -1.96, "lower_mark_eV": -4.2, "upper_mark_eV": -0.6}, "Rh 4d": {"electrons_per_atom": 8.2, "centre_eV": -3.52, "lower_mark_eV": -6.1, "upper_mark_eV": -0.9}, "Ir 5d": {"electrons_per_atom": 7.9, "centre_eV": -3.86, "lower_mark_eV": -6.2, "upper_mark_eV": -0.9}}, "states_at_the_fermi_level_per_eV_per_atom": 1.27, "mean_states_per_eV_per_atom_in_ranges_from_the_fermi_level": {"−1.5 to 0 eV": 1.42, "−0.3 to 0 eV": 1.15, "0 to 0.3 eV": 1.49, "0 to 1.5 eV": 0.93}, "shares_at_the_fermi_level_percent": {"Ir 5d": 35, "Ni 3d": 31, "Rh 4d": 30, "the rest": 4}, "states_at_the_fermi_level_per_eV_per_atom_of_its_element": {"Ni 3d": 1.19, "Rh 4d": 1.14, "Ir 5d": 1.32}}, "structure": {"cell": {"a": 2.685, "b": 3.67, "c": 7.835}, "sites": [["Ni", "2a", 0, 0, 0], ["Rh", "2a", 0, 0, 0.3319], ["Ir", "2a", 0, 0, 0.6612]], "relaxed_in": "r²SCAN", "starting_structure": "a calculated one from the Alexandria database"}, "ground_state": {"method": "r²SCAN", "program": "our DFT code", "energy_above_hull_meV_per_atom": 36, "magnetic_order": "none", "kind_of_order_is_decided_in_this_method": false}, "notes_on_the_results": {"notes": ["Within 1.5 eV of the Fermi level the density of states, per eV and atom and averaged over about 0.1 eV, is highest (1.93) at −1.40 eV. Within 1.5 eV of the Fermi level it is lowest (0.28) at the upper end of that range."]}, "run_times": {"this_property": ["Our DFT code, r²SCAN single point with density of states (3 atoms, 14×14×14 k-mesh, 26×26×26 k-mesh for the density of states): 33 s on 16 vCPUs (AMD EPYC)."]}}